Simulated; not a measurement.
{"formula": "Li2Mg2MnFe(PO4)4", "space_group": "P1", "property": "orbital make-up of the electronic states", "method": {"name": "r²SCAN+U (U = 1.7 eV on Mn and 2.5 eV on Fe), with Löwdin's projections of the states", "program": "our DFT code", "known_error": "In our tests on eleven compounds of Cr to Ni, VASP's U, which acts on other orbitals than our DFT code's, gave the d states 1 to 9 points more of the valence edge, in one made the lowest empty state another band's, and moved the d states' centre up by up to 0.4 eV and the anion's p down by up to 0.6 in the five where those were compared, while another choice of orbitals often changes a share by 10 to 60% of itself."}, "notes": ["Our DFT code projects the states on free atoms' orbitals, made orthogonal by Löwdin's method, and our own script averages over energy, so counts and shares are approximate.", "A shell's centre is the mean energy of the middle 80% of its filled states, over all its element's atoms, and its marks are the means around their 10% and 90% points. Its count includes its share of the bonds, so a formally empty shell has one too.", "What a shell has below the lowest energy that is counted, as in the 2s bands of N, O and F, is left out, so its count can be short.", "Energies are from the valence-band top, and states are counted down to −12 eV. A shell may have gaps between its marks, so its centre is a mean and needn't be a level. Weight in a distant band can pull a mark far out, and the centre too.", "The U lowers the filled states of the shell that it acts on and raises the empty ones, so these figures depend on its size.", "The shares of the highest filled and the lowest empty state are means over any states that are degenerate with them. Those within 0.3 eV can differ, since a flatter band nearby can outweigh that state.", "The rest of the states lies in shells that aren't named, such as most elements' outer s, or in no orbital, as between the atoms. Most metals' empty p shells aren't projected on, so their neighbours' counts and shares take in part of that weight.", "The remaining notes are on the crystal's structure and ground state.", "In our tests on oxides, the gap in r²SCAN with a U missed measured ones by 0.5 eV on average, and was about as often too wide as too narrow.", "r²SCAN+U can choose the wrong magnetic order, or give one to a crystal that really has none."], "caution": "The crystal's structure or ground state is in some doubt; see the notes after the results.", "structure": {"cell": {"a": 4.764, "b": 5.889, "c": 9.967, "alpha": 90.14, "beta": 90.74, "gamma": 90.38}, "sites": [["Li", "1a", 0, 0, 0], ["Li", "1a", 0.4874, 0.4186, 0.4986], ["Mg", "1a", 0.0259, 0.2065, 0.2844], ["Mg", "1a", 0.4727, 0.2104, 0.782], ["Mn", "1a", 0.5526, 0.7095, 0.2234], ["Fe", "1a", 0.969, 0.7086, 0.7288], ["P", "1a", 0.0887, 0.7083, 0.4057], ["P", "1a", 0.4141, 0.7109, 0.9108], ["P", "1a", 0.572, 0.2112, 0.1009], ["P", "1a", 0.9183, 0.2088, 0.6017], ["O", "1a", 0.1581, 0.7116, 0.5564], ["O", "1a", 0.2226, 0.9071, 0.3306], ["O", "1a", 0.2323, 0.496, 0.3456], ["O", "1a", 0.2344, 0.2218, 0.6144], ["O", "1a", 0.2573, 0.198, 0.1129], ["O", "1a", 0.2581, 0.9175, 0.8459], ["O", "1a", 0.2726, 0.5133, 0.8329], ["O", "1a", 0.3368, 0.7085, 0.0605], ["O", "1a", 0.6747, 0.2111, 0.9574], ["O", "1a", 0.707, 0.4112, 0.1822], ["O", "1a", 0.727, 0.0058, 0.1712], ["O", "1a", 0.7306, 0.7227, 0.8936], ["O", "1a", 0.7657, 0.7002, 0.3864], ["O", "1a", 0.7712, 0.4179, 0.673], ["O", "1a", 0.7901, 0.0075, 0.6829], ["O", "1a", 0.8115, 0.2097, 0.4579]], "relaxed_in": "r²SCAN+U (U = 1.7 eV on Mn and 2.5 eV on Fe)", "starting_structure": "a calculated one from the Materials Project"}, "values": {"filled_shells": {"Mn 3d": {"electrons_per_atom": 4.9, "centre_eV": -3.33, "lower_mark_eV": -6.0, "upper_mark_eV": -0.7}, "Fe 3d": {"electrons_per_atom": 5.6, "centre_eV": -6.07, "lower_mark_eV": -7.7, "upper_mark_eV": -2.2}, "P 3p": {"electrons_per_atom": 1.0, "centre_eV": -5.29, "lower_mark_eV": -6.6, "upper_mark_eV": -2.9}, "O 2p": {"electrons_per_atom": 5.1, "centre_eV": -3.1, "lower_mark_eV": -6.5, "upper_mark_eV": -0.8}}, "shares_within_0.3_eV_of_the_valence_band_top_percent": {"O 2p": 68, "Mn 3d": 28, "P 3p": 1, "the rest": 3}, "shares_within_0.3_eV_of_the_conduction_band_bottom_percent": {"Mn 3d": 56, "O 2p": 34, "P 3p": 1, "Fe 3d": 1, "the rest": 7}, "shares_of_the_highest_filled_state_percent": {"O 2p": 69, "Mn 3d": 27, "the rest": 3}, "shares_of_the_lowest_empty_state_percent": {"Mn 3d": 56, "O 2p": 32, "Fe 3d": 2, "P 3p": 2, "the rest": 8}}, "ground_state": {"method": "r²SCAN+U", "program": "our DFT code", "energy_above_hull_meV_per_atom": 10, "magnetic_order": "antiferromagnetic"}, "notes_on_the_results": {"notes": ["The remaining notes are on the crystal's structure and ground state.", "In rougher runs, whose k-points may differ, another magnetic order lies only 2.7 meV per Mn or Fe atom above the one that is given, and has a gap in r²SCAN+U that is about 0.5 eV narrower.", "The electrons with a U may settle in several states, and this is the lowest that a search found in this cell."]}, "run_times": {"this_property": ["Our DFT code, r²SCAN+U single point with density of states (52 atoms, 48 k-points, 384-point k-mesh for the density of states, spin-polarised): 18 min on 16 vCPUs (Intel Xeon)."]}}